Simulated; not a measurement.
{"formula": "BaCa2MgNi", "space_group": "P4/mmm", "property": "Bader charges", "method": {"name": "r²SCAN, with Bader's analysis of the density", "program": "our DFT code", "known_error": "In our tests on over 100 crystals, our DFT code's and VASP's mean charges of an element differed by 0.01 e in the median, and by about 0.3 e at most, in perchlorates, where our DFT code's match a calculation with all the electrons."}, "notes": ["A Bader charge is not an oxidation state: in a salt it's usually smaller, and in an alloy it also counts how the atoms share the space.", "Our own script averages the atoms' charges, and gives any maximum of the density on a bond between two like atoms of a non-metal or metalloid to those atoms.", "The remaining notes are on the crystal's structure and ground state.", "r²SCAN can give a metal moments that are too large, or that the real one lacks, and can choose the wrong order."], "caution": "Some of these results are doubtful; see the notes after them.", "values": {"mean_charges_e": null}, "structure": {"cell": {"a": 5.526, "c": 5.343}, "sites": [["Ba", "1a", 0, 0, 0], ["Ca", "2e", 0, 0.5, 0.5], ["Mg", "1c", 0.5, 0.5, 0], ["Ni", "1d", 0.5, 0.5, 0.5]], "relaxed_in": "r²SCAN", "starting_structure": "a calculated one from the Alexandria database"}, "ground_state": {"method": "r²SCAN", "program": "our DFT code", "energy_above_hull_meV_per_atom": 84, "magnetic_order": "ferromagnetic"}, "notes_on_the_results": {"notes": ["A run for this analysis departs from the ground state's: a moment differs by 0.37 μB. So one of the two isn't converged, or they are in different states. For that reason its figures, which follow, don't count as the crystal's values.", "Bader charges, in e, as each element's mean: Ba +0.68, Ca +1.09, Mg +0.71 and Ni −3.36.", "The density has maxima away from the nuclei, whose 0.21 electrons per formula unit belong to no atom.", "The atoms' regions have mean volumes, in Å³, of: Ba 39.9, Ca 19.9, Mg 21.4 and Ni 58.4. They leave out 2% of the cell, where the density is under 0.001 electrons per bohr³ or belongs to no atom."]}, "run_times": {"this_property": ["Our DFT code, r²SCAN single point with Bader charges, 2 runs (5 atoms, 588 k-points, spin-polarised): 87 to 96 s each on 4 vCPUs."]}}